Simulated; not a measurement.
{"formula": "C12H12Cu2N8", "space_group": "P2_1/c", "property": "spin–orbit splittings at the band edges", "method": {"name": "r²SCAN with spin–orbit coupling", "program": "dft", "known_error": "In our tests on 11 semiconductors with no atom heavier than tellurium, r²SCAN's split-off energies were typically 5% under the measured ones (in Carrier and Wei, arXiv:cond-mat/0403409), while its gaps are usually too narrow, and its spin splittings have had only one test against measurement (Sakano et al., arXiv:1205.3005)."}, "notes": ["The bands, and so the gap, were made self-consistent with spin–orbit coupling, with no atom moved.", "The crystal has an inversion, which with time reversal keeps every level twofold, so no band's spins are split.", "Coordinates of k are in the reciprocal axes of the conventional cell.", "The remaining notes are on the crystal's structure and ground state.", "The gap in r²SCAN+rVV10 is typically 20 to 30% too narrow, by our tests."], "caution": "Some of these results are doubtful; see the notes after them.", "values": {"r²SCAN_gap_without_the_coupling_eV": 1.84, "r²SCAN_gap_with_the_coupling_eV": 1.8, "valence_top_at": "zone-boundary point k = (0.5, 0, 0)", "conduction_bottom_at": "zone-boundary point k = (0.5, 0, 0)", "valence_spin_splitting_meV": 0, "valence_spin_splitting_coefficient_α_eV_Å": 0, "conduction_spin_splitting_meV": 0, "conduction_spin_splitting_coefficient_α_eV_Å": 0}, "structure": {"cell": {"a": 3.765, "b": 18.238, "c": 9.943, "beta": 94.16}, "sites": [["Cu", "4e", 0.1292, 0.137, 0.2881], ["C", "4e", 0.0928, 0.0074, 0.6337], ["C", "4e", 0.1673, 0.0625, 0.5425], ["C", "4e", 0.1867, 0.0162, 0.7812], ["C", "4e", 0.2035, 0.721, 0.617], ["C", "4e", 0.3493, 0.1318, 0.5881], ["C", "4e", 0.4871, 0.6525, 0.4677], ["N", "4e", 0.0723, 0.055, 0.4096], ["N", "4e", 0.0702, 0.7274, 0.1616], ["N", "4e", 0.3381, 0.6599, 0.5797], ["N", "4e", 0.3732, 0.1388, 0.1305], ["H", "4e", 0.0965, 0.069, 0.8175], ["H", "4e", 0.067, 0.5277, 0.3372], ["H", "4e", 0.1565, 0.173, 0.6165], ["H", "4e", 0.4746, 0.0137, 0.8043], ["H", "4e", 0.4941, 0.1549, 0.5068], ["H", "4e", 0.5327, 0.1226, 0.6763]], "relaxed_in": "r²SCAN+rVV10", "starting_structure": "a measured one from the Crystallography Open Database"}, "ground_state": {"method": "r²SCAN+rVV10", "program": "dft", "energy_above_hull_meV_per_atom": 226, "magnetic_order": "none"}, "notes_on_the_results": {"notes": ["Without the coupling, the valence edge at the zone-boundary point k = (0.5, 0, 0) has three levels within 64 meV. With it, the second pair of levels there lies 78 meV lower than the first, and the third 97 meV lower. The closest fit to one threefold level has a split-off energy of 66 meV, with the reverse of the coupling's sign in p orbitals. That doesn't count as a value, since without the coupling another level lies only 153 meV beyond them, and may be among those pairs.", "Without the coupling, the conduction edge isn't a threefold level that lies clear of the other bands, so it gets no split-off energy.", "The remaining notes are on the crystal's structure and ground state.", "Its volume ends 6% smaller than in the measured structure from which it began. The calculation leaves out thermal and zero-point expansion."]}, "run_times": {"this_property": ["r²SCAN single point, 2 runs (68 atoms): 10 s (16 k-points) and 27 s (54 k-points) on 16 vCPUs (AMD EPYC).", "r²SCAN single point with band energies, 3 runs (68 atoms, 16 k-points): from 16 s (bands at 17 k-points) to 23 s (bands at 20 k-points) on 16 vCPUs, summing to 60 s.", "r²SCAN+SOC single point with band energies (68 atoms, 16 k-points, with a search for the band edges over many further k-points): 39 s on 16 vCPUs (AMD EPYC).", "Together these used 36 vCPU-minutes."]}}